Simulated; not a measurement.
{"formula": "CsTl5O8", "space_group": "C2/m", "property": "refractive index and optical absorption", "method": {"name": "r²SCAN by independent particles, moved to HSE06's gap, without excitons, local fields, phonons or spin–orbit coupling", "program": "dft", "known_error": "In our tests on 54 crystals with direct gaps over 1.2 eV, it missed the refractive index measured below the gap by 3% on average, while Abbe numbers were about a quarter too high, and absorption near the edge was often only half the measured."}, "notes": ["The onsets share the error of HSE06's gap. In our tests on 150 semiconductors to which it gave 1 to 4 eV, HSE06 missed the measured gap by 0.3 eV on average, and was up to about 1 eV too narrow in ionic ones."], "caution": "Some of these results are doubtful; see the notes after them.", "values": {"refractive_index_at_long_wavelengths": 2.34, "electronic_permittivity": 5.5, "refractive_index_at_589_nm": 2.65, "refractive_index_at_589_nm_by_polarisation": {"at 51° from a": 2.63, "along b": 2.64, "at 37° from c": 2.68}, "birefringence_at_long_wavelengths": 0.053, "birefringence_at_589_nm": 0.049, "abbe_number": null, "onset_of_direct_absorption_at_1_per_μm_eV": 1.61, "onset_above_band_gap_eV": 0.36, "onset_of_direct_absorption_at_10_per_μm_eV": 2.46, "direct_absorption_at_589_nm_per_μm": 5.1, "efficiency_of_an_ideal_solar_cell_0.5_μm_thick_by_direct_absorption_percent": 22.6}, "structure": {"cell": {"a": 16.819, "b": 3.497, "c": 8.157, "beta": 104.67}, "sites": [["Cs", "2a", 0, 0, 0], ["Tl", "2d", 0, 0.5, 0.5], ["Tl", "4i", 0.1559, 0, 0.4182], ["Tl", "4i", 0.2004, 0, 0.8329], ["O", "4i", 0.0844, 0, 0.6195], ["O", "4i", 0.2704, 0, 0.3549], ["O", "4i", 0.3263, 0, 0.0174], ["O", "4i", 0.4229, 0, 0.6875]], "relaxed_in": "r²SCAN", "starting_structure": "a calculated one, made by putting other elements into a structure from the Materials Project or the Crystallography Open Database and relaxing it with the learned potential PET-OMat"}, "ground_state": {"method": "r²SCAN", "program": "dft", "energy_above_hull_meV_per_atom": 35, "magnetic_order": "none"}, "notes_on_the_results": {"notes": ["Every transition is moved up by 0.66 eV, which makes the least direct gap 1.31 eV, as in HSE06. The band gap in HSE06 is 1.24 eV, and without phonons nothing is absorbed between the two.", "The transition across r²SCAN's least direct gap, at Γ, is forbidden or nearly so: its Kane energy 2|p|²/m is under 0.01 eV. The first transition at that point whose mean Kane energy is 1 eV or more lies 0.68 eV higher.", "Some polarisation reaches 1 per μm at 1.56 eV, and at 1.68 eV all of them do, a spread of 0.12 eV. The first polarisation lies along b and the last at 3° from c, 90° apart.", "Up to 8 eV, the mean ε₂, smoothed by 0.1 eV, has peaks of 4.3 at 4.8 eV and 4.8 at 7.6 eV.", "Light of 589 nm lies above the direct gap, so the index there is the real part of a complex one, which we haven't tested and which can change fast with the wavelength. The mean index rises by 0.0022 from 656 to 486 nm, for an Abbe number of 755.7, which doesn't count, since the crystal absorbs at or near those wavelengths.", "Sunlight (AM1.5G) offers 37.9 mA/cm² above the band gap of 1.24 eV, of which a film 500 nm thick on a mirror, with no reflection at its front, absorbs 26.1 by direct transitions. With only the radiative loss of a perfect absorber with that gap, a film's efficiency would be 22.6%. That is as uncertain as the absorption near the edge.", "The shift exceeds the gap that it corrects, so the strength of the absorption near the edge is uncertain. If p, d or f levels of Tl form a band edge, spin–orbit coupling mixes them, which can brighten a weak or forbidden transition, though not one that parity forbids, and can shrink the spread between polarisations.", "The remaining notes are on the crystal's structure and ground state.", "At its size, the gap in r²SCAN is typically 20 to 40% too narrow, by our tests, and can be under half the real one."]}, "run_times": {"this_property": ["HSE06 single point with band energies (14 atoms, 80 k-points, bands at 5 k-points): 22 s on 16 vCPUs (AMD EPYC).", "r²SCAN single point with independent-particle optics (14 atoms, 160 k-points, 80-point k-mesh for the optics, 109 bands, k·p interpolation between the k-points): 1.7 min on 4 vCPUs (Intel Xeon).", "r²SCAN single point with independent-particle optics (14 atoms, 160 k-points, 1 k-point for the optics, 20 empty bands): 48 s on 4 vCPUs (Intel Xeon).", "Together these used 16 vCPU-minutes."]}}